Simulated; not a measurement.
{"formula": "K3HSe2O8", "space_group": "C2/c", "property": "refractive index and optical absorption", "method": {"name": "r²SCAN by independent particles, moved to HSE06's gap, without excitons, local fields, phonons or spin–orbit coupling", "program": "dft", "known_error": "In our tests on 54 crystals with direct gaps over 1.2 eV, it missed the refractive index measured below the gap by 3% on average, while Abbe numbers were about a quarter too high, and absorption near the edge was often only half the measured."}, "notes": ["The remaining notes are on the crystal's structure and ground state.", "The gap in r²SCAN is typically 20 to 30% too narrow, by our tests."], "structure": {"cell": {"a": 14.928, "b": 5.904, "c": 10.088, "beta": 103.78}, "sites": [["K", "4e", 0, 0.2391, 0.25], ["K", "8f", 0.1947, 0.2662, 0.6518], ["H", "4a", 0, 0, 0], ["Se", "8f", 0.1166, 0.2293, 0.9612], ["O", "8f", 0.0015, 0.1739, 0.9364], ["O", "8f", 0.1287, 0.4624, 0.8808], ["O", "8f", 0.155, 0.2506, 0.1267], ["O", "8f", 0.1592, 0.0082, 0.9001]], "relaxed_in": "r²SCAN", "starting_structure": "a measured one from the Crystallography Open Database"}, "values": {"refractive_index_at_long_wavelengths": 1.61, "electronic_permittivity": 2.59, "refractive_index_at_589_nm": 1.62, "refractive_index_at_589_nm_by_polarisation": {"nearly perpendicular to the bc plane": 1.59, "at 4° from c": 1.63, "along b": 1.65}, "birefringence_at_long_wavelengths": 0.055, "birefringence_at_589_nm": 0.057, "abbe_number": 59, "onset_of_direct_absorption_at_1_per_μm_eV": 6.54, "onset_above_band_gap_eV": 0.62, "onset_of_direct_absorption_at_10_per_μm_eV": 7.12, "direct_absorption_at_589_nm_per_μm": 0, "efficiency_of_an_ideal_solar_cell_0.5_μm_thick_by_direct_absorption_percent": 0.0}, "ground_state": {"method": "r²SCAN", "program": "dft", "energy_above_hull_meV_per_atom": 0, "magnetic_order": "none"}, "notes_on_the_results": {"notes": ["Every transition is moved up by 1.27 eV, which makes the least direct gap 5.92 eV, as in HSE06. That is also its band gap.", "The transition across r²SCAN's least direct gap, at Γ, is forbidden or nearly so: its Kane energy 2|p|²/m is under 0.01 eV. The first transition at that point whose mean Kane energy is 1 eV or more lies 0.81 eV higher.", "Direct absorption that is under 1 per μm, but can still matter in a thick piece, begins at the least direct gap of 5.92 eV.", "Some polarisation reaches 1 per μm at 6.44 eV, and at 6.70 eV all of them do, a spread of 0.26 eV. The first polarisation lies at 5° from c and the last at 24° from a, 85° apart.", "Up to 13 eV, the mean ε₂, smoothed, has 5 peaks, of which the lowest in energy and the most prominent are 2.0 at 8.3 eV, 1.7 at 9.3 eV, 3.0 at 10.3 eV and 3.3 at 11.9 eV.", "The onsets share the error of HSE06's gap. In our tests on crystals other than halides to which it gave 4 to 6 eV, HSE06 missed 14 measured band gaps by 0.4 eV on average, nearly always too narrow, and 28 edges of absorption by as much, either way."]}, "run_times": {"this_property": ["HSE06 single point with band energies (28 atoms, 15 k-points, bands at 5 k-points): 40 s on 16 vCPUs (Intel Xeon).", "r²SCAN single point with independent-particle optics, 2 runs (28 atoms, 50 k-points): 14 s (1 k-point for the optics, 56 empty bands) and 4.2 min (90 empty bands) on 16 vCPUs (AMD EPYC).", "Together these used 82 vCPU-minutes."]}}